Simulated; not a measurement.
{"formula": "Bi4SnSe7", "space_group": "P-3m1", "property": "large polarons", "method": {"name": "r²SCAN+rVV10, by Fröhlich's model and Feynman's solution of it, from the band masses, the Born charges and the vibrations at Γ, with the response to a field in r²SCAN", "program": "dft", "known_error": "In our tests on six simple semiconductors and halides, the electrons' coupling lay within 20% of the value that follows from measurements in five (listed by Devreese, arXiv:cond-mat/0004497) and was half of it in CuCl (whose measured phonon we took from memory), and holes, edges of d or f bands and compounds of Pb, Bi or Po weren't tested."}, "notes": ["Spin–orbit coupling is left out. Where an edge is made of the levels of Bi or Sn or Se, other than s levels, it can change that carrier's mass severalfold, and the other values change with the mass.", "Masses are in electron masses, at the polar phonons' energy from each band edge, and α is the Fröhlich coupling. The model leaves out short-range forces, which can trap a carrier whatever its α.", "Here k is in the reciprocal vectors of the cell that is given.", "The remaining notes are on the crystal's structure and ground state.", "Without spin–orbit coupling, the gap in r²SCAN+rVV10 of a compound of Pb, Bi or Po can be far wider than the real one, as it is in PbTe and Bi₂Te₃.", "With spin–orbit coupling a gap in r²SCAN+rVV10 is usually too narrow, so it needn't be nearer the real one than the gap without."], "caution": "Some of these results are doubtful; see the notes after them.", "structure": {"cell": {"a": 4.157, "c": 23.003}, "sites": [["Bi", "2d", "1/3", "2/3", 0.1612], ["Bi", "2d", "1/3", "2/3", 0.4162], ["Sn", "1a", 0, 0, 0], ["Se", "1b", 0, 0, 0.5], ["Se", "2c", 0, 0, 0.2281], ["Se", "2d", "1/3", "2/3", 0.6511], ["Se", "2d", "1/3", "2/3", 0.9236]], "relaxed_in": "r²SCAN+rVV10", "starting_structure": "a calculated one from the Alexandria database"}, "values": {"electron_frohlich_coupling": 0.518, "electron_polaron_binding_meV": 9.3, "electron_polaron_mass_m_e": 0.19, "hole_frohlich_coupling": 0.688, "hole_polaron_binding_meV": 13, "hole_polaron_mass_m_e": 0.38, "mean_longitudinal_polar_phonon_meV": 18}, "ground_state": {"method": "r²SCAN+rVV10", "program": "dft", "energy_above_hull_meV_per_atom": 6, "magnetic_order": "none"}, "notes_on_the_results": {"notes": ["ε∞ is 17.58 and ε₀ is 82.0, and 1/ε∞ − 1/ε₀, as a mean over directions, is 0.0427. The longitudinal polar modes that screen most lie between 13 and 21 meV.", "Electrons, at A: the conductivity mass is 0.18, and α uses ⟨√m⟩² = 0.19. Summed over the polar modes, α is 0.52, and with a mean phonon of 18 meV the length √(ħ/2mω) is 33.2 Å. The polaron is bound by 9.3 meV, and its mass is 0.19. With the band's anisotropy, the coupling is taken to add to the polaron's mass as α = 0.59 would in a round band. By direction and band, the masses run from about 0.13 to 0.55 or more, so one mass stands for them only roughly.", "Holes, at A: the conductivity mass is 0.34, and α uses ⟨√m⟩² = 0.34. Summed over the polar modes, α is 0.69, and with a mean phonon of 18 meV the length √(ħ/2mω) is 24.8 Å. The polaron is bound by 12.6 meV, and its mass is 0.38. Another valley at a point near k = (0.3, 0, 0.22), 0.08 eV further from the gap, is left out.", "The lowest vibration at Γ, at 15 cm⁻¹, is too near zero to tell whether the crystal would distort.", "With so narrow a calculated gap, ε∞ and a light band's mass can be far off, and the polarons' values with them.", "Spin–orbit coupling closes the gap in r²SCAN+rVV10, so these values, which leave it out, may be far off."]}, "run_times": {"this_property": ["r²SCAN+rVV10 finite-difference Γ-point phonons with their ground state (12 atoms, 144 k-points): 3.2 min on 16 vCPUs (Intel Xeon).", "r²SCAN DFPT permittivity and Born charges with their ground state (12 atoms, 144 k-points, further k-points of its own for the field's response): 97 s on 16 vCPUs (AMD EPYC).", "r²SCAN+rVV10 single point with band energies, 4 runs (12 atoms, 144 k-points): from 7 s (bands at 12 k-points) to 18 s (bands at 56 k-points) on 16 vCPUs (Intel Xeon), summing to 43 s.", "Together these used 89 vCPU-minutes."]}}